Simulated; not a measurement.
{"reaction": "La(NMe2)3 + H2O → La(NMe2)2(OH) + HNMe2", "what": "Exchange of NMe2 in tris(dimethylamido)lanthanum with H2O, in the gas", "ligands": {"NMe2": "dimethylamido", "OH": "hydroxo"}, "about": "Each species is calculated as one uncharged molecule in vacuum, in its lowest form found, whatever its form in a real solid, liquid or vapour. Molecules are chosen to fill series, and some have never been made.", "series": ["Exchange of NMe2 in M(NMe2)3 with H2O, in the gas", "Exchange of X in LaX3 with H2O, in the gas"], "method": {"program": "The DFT code, in Gaussian basis sets, with all electrons and scalar relativity (X2C).", "structures": "Shapes, conformers and spins were searched with the learned potential OrbMol-v2. The lowest few of each spin were then relaxed in PBE0-D3(BJ), which also gave the harmonic vibrations. That used x2c-TZVPPall on C and H, and the energies' basis on other atoms.", "energies": "Single points on those structures, each with a search for lower electronic states, in x2c-TZVPPall (quadruple zeta from K on) with added diffuse functions, and with no counterpoise correction. Open shells are unrestricted, and so is a singlet where that lowers it. Each species has the spin that is lowest in ωB97M-V, which is the main method. ωB97M(2) is a double hybrid.", "CCSD(T)": "On restricted Hartree–Fock orbitals, in x2c-TZVPPall, plus MP2's change on going to x2c-QZVPPall with added diffuse functions. Hf to Hg instead have cc-pwCVTZ-PP and cc-pwCVQZ-PP, with core potentials. The valence is correlated, with any shells just under it, and the rest is frozen. It isn't extrapolated to a complete basis.", "thermal_terms": "An ideal gas at 1 bar, of rigid rotors with PBE0-D3(BJ)'s unscaled harmonic vibrations. The entropy of modes under about 100 cm⁻¹ is damped by Grimme's formula. Only one conformer counts, so entropies and free energies of floppy molecules are rough. All the methods share these terms, and the spin–orbit shift.", "charges_and_bond_orders": "Intrinsic charges and spin populations come from the DFT code's own form of intrinsic atomic orbitals, and bond orders are Wiberg–Mayer indices in similar orbitals.", "spin_orbit_coupling": "Its shift is that of self-consistent two-component PBE0, in a triple-zeta basis with spin–orbit core potentials on heavy atoms. A light degenerate radical has its first-order lowering instead, and a free F, Cl or Br atom has its hydride's shift plus that lowering (an atom's from the DFT code's built-in PBE atom)."}, "check_against_measurements": "This reaction counts as unchecked, as the check had too few cases like it. On 30 measured exchange enthalpies (nearly all the mean, per ligand, of replacing all of a centre's halides, methyls or hydrides with HF or water), ωB97M-V is off by a mean of 5 kJ/mol (11%), and passes the marks that were set beforehand.", "check_of_the_search": "Of 139 random reactions that were searched again, with 2.5 times the effort and other random starts, 0 of 263 species and 2 of 32 saddles came out over 4 kJ/mol lower. The largest fall in a barrier was 41 kJ/mol (13%). The reaction enthalpies moved by a mean of 0.1 kJ/mol (0.04%). That leaves out 1 whose repeat hadn't ended.", "products_less_reactants": {"enthalpy_at_298_K_kJ_per_mol": {"ωB97M-V": -75.4, "PBE0-D3(BJ)": -66.1, "r²SCAN-D4": -70.4, "ωB97M(2)": -72.5, "CCSD(T)": -67.0}, "agreement": "The 5 values agree on its sign. They span 9 kJ/mol, or 12% of ωB97M-V's.", "its_parts_kJ_per_mol": {"ωB97M-V electronic energy": -78.7, "spin–orbit shift": 0.1, "PBE0-D3(BJ) zero-point energy": 6.6, "heating to 298 K": -3.4}, "PBE0-D3(BJ)_entropy_at_298_K_J_per_mol_K": 39, "ωB97M-V_Gibbs_energy_at_1_bar_kJ_per_mol": {"298 K": -87, "500 K": -96, "700 K": -105}, "D3(BJ)_dispersion's_part_of_PBE0's_value_kJ_per_mol": 8.9}, "species": [{"species": "La(NMe2)3", "name": "tris(dimethylamido)lanthanum", "formula": "C6H18LaN3", "spin": "singlet", "starts_relaxed": {"by the learned potential": 32, "by DFT, until clearly higher": 1}, "in_PBE0-D3(BJ)": {"bonds_to_the_centre": [{"ligand": "NMe2", "count": 3, "distances_Å": {"La–N": 2.275}, "bond_order": 0.96, "relaxed_force_constant_N_per_m": 180, "ligand's_intrinsic_charge_e": -0.37}], "angles_degrees": {"N–La–N": [120]}, "centre's_charge_e": {"intrinsic": 1.1, "Bader": 1.99}, "dipole_moment_D": 0.38, "highest_filled_level_eV": -5.25, "orbital_gap_eV": 4.17, "zero_point_energy_kJ_per_mol": 631.4, "entropy_at_298_K_J_per_mol_K": 539, "strongest_harmonic_infrared_bands_[cm⁻¹,km/mol]": [[962, 436], [1216, 183], [2938, 1014], [2961, 390], [3026, 212]], "atoms_Å": "La 0.000 0.000 0.000; C -1.720 2.699 -0.006; N -1.721 1.378 0.560; C -2.862 1.179 1.409; H -1.675 3.493 0.757; H -2.613 2.901 -0.620; H -0.850 2.845 -0.663; H -2.856 0.175 1.847; H -3.817 1.290 0.869; H -2.893 1.894 2.247; C 1.070 -3.141 0.742; N 0.052 -2.129 0.800; C -1.113 -2.602 1.497; H 1.959 -2.774 0.220; H 0.734 -4.048 0.212; H 1.397 -3.467 1.743; H -0.902 -2.887 2.541; H -1.892 -1.828 1.533; H -1.569 -3.483 1.016; C 2.811 -0.111 -1.528; N 1.773 0.816 -1.170; C 2.072 2.139 -1.643; H 3.790 0.153 -1.096; H 2.574 -1.124 -1.174; H 2.958 -0.187 -2.618; H 3.017 2.529 -1.230; H 1.285 2.845 -1.360; H 2.169 2.184 -2.740"}}, {"species": "H2O", "name": "water", "formula": "H2O", "smiles": "O", "spin": "singlet"}, {"species": "La(NMe2)2(OH)", "name": "bis(dimethylamido)(hydroxo)lanthanum", "formula": "C4H13LaN2O", "spin": "singlet", "starts_relaxed": {"by the learned potential": 32, "by DFT, until clearly higher": 2}, "in_PBE0-D3(BJ)": {"bonds_to_the_centre": [{"ligand": "NMe2", "count": 2, "distances_Å": {"La–N": 2.279}, "bond_order": 0.93, "relaxed_force_constant_N_per_m": 178, "ligand's_intrinsic_charge_e": -0.39}, {"ligand": "OH", "count": 1, "distances_Å": {"La–O": 2.163}, "bond_order": 1.0, "relaxed_force_constant_N_per_m": 214, "ligand's_intrinsic_charge_e": -0.44}], "angles_degrees": {"N–La–N": [120], "N–La–O": [117, 122]}, "centre's_charge_e": {"intrinsic": 1.2, "Bader": 2.07}, "dipole_moment_D": 0.8, "highest_filled_level_eV": -5.41, "orbital_gap_eV": 4.3, "zero_point_energy_kJ_per_mol": 451.7, "entropy_at_298_K_J_per_mol_K": 495, "strongest_harmonic_infrared_bands_[cm⁻¹,km/mol]": [[359, 143], [518, 203], [962, 246], [2938, 534], [2963, 262]], "atoms_Å": "La 0.000 0.000 0.000; C 0.436 0.607 -3.094; N 0.960 -0.238 -2.054; C 2.025 -1.070 -2.541; H 0.018 0.035 -3.939; H 1.195 1.285 -3.517; H -0.375 1.244 -2.712; H 2.872 -0.485 -2.936; H 1.700 -1.739 -3.355; H 2.421 -1.706 -1.742; C 1.879 -2.119 1.606; N 0.830 -1.150 1.771; C 0.432 -1.024 3.147; H 2.791 -1.859 2.168; H 1.582 -3.128 1.936; H 2.172 -2.205 0.551; H -0.365 -0.280 3.253; H 0.051 -1.970 3.564; H 1.262 -0.706 3.798; O -1.487 1.515 0.416; H -2.086 2.242 0.261"}}, {"species": "HNMe2", "name": "dimethylamine", "formula": "C2H7N", "smiles": "CNC", "spin": "singlet"}], "run_times": ["search over shapes, conformers and spins, with the learned potential OrbMol-v2, 4 runs (3 to 28 atoms): 13 to 214 s each on 4 vCPUs (AMD EPYC).", "PBE0-D3(BJ) relaxations and vibrations, in the DFT code (28 atoms): 346 s on 16 vCPUs (AMD EPYC).", "single points in four functionals, with PBE0's charges and bond orders, in the DFT code, 3 runs (28 to 31 atoms): 140 to 596 s each on 16 vCPUs (AMD EPYC, Intel Xeon).", "PBE0-D3(BJ) relaxations and vibrations, in the DFT code, 2 runs (3 to 10 atoms): 7 to 17 s each on 4 vCPUs (AMD EPYC).", "single points in four functionals, with PBE0's charges and bond orders, in the DFT code, 3 runs (3 to 10 atoms): 9 to 28 s each on 4 vCPUs (AMD EPYC).", "PBE0-D3(BJ) relaxations and vibrations, in the DFT code (21 atoms): 645 s on 8 vCPUs (AMD EPYC).", "single points in four functionals, with PBE0's charges and bond orders, in the DFT code (21 atoms): 258 s on 8 vCPUs (AMD EPYC).", "PBE0 single points without and with spin–orbit coupling, in the DFT code, 3 runs (21 to 28 atoms): 17 to 27 s each on 8 vCPUs (AMD EPYC).", "CCSD(T) in a triple-zeta basis, and MP2 in a quadruple-zeta one, in the DFT code (28 atoms): 57 s on one H200.", "PBE0 single points without and with spin–orbit coupling, in the DFT code, 3 runs (3 to 10 atoms): 3 to 5 s each on 4 vCPUs (AMD EPYC).", "CCSD(T) in a triple-zeta basis, and MP2 in a quadruple-zeta one, in the DFT code, 2 runs (3 atoms): 3 to 4 s each on 4 vCPUs (AMD EPYC).", "CCSD(T) in a triple-zeta basis, and MP2 in a quadruple-zeta one, in the DFT code (21 atoms): 786 s on 32 vCPUs (Intel Xeon).", "CCSD(T) in a triple-zeta basis, and MP2 in a quadruple-zeta one, in the DFT code (10 atoms): 11 s on 8 vCPUs (AMD EPYC).", "search for the saddle point, with the learned potential OrbMol-v2, 2 runs (31 atoms): 1,227 to 2,483 s each on 4 vCPUs (AMD EPYC).", "PBE0-D3(BJ) saddle search and vibrations, in the DFT code (31 atoms): 3,749 s on 16 vCPUs (Intel Xeon).", "ωB97M-V saddle search, relaxations and vibrations, in the DFT code (31 atoms): 1,161 s on 32 vCPUs (Intel Xeon).", "PBE0 single points without and with spin–orbit coupling, in the DFT code (31 atoms): 51 s on 16 vCPUs (Intel Xeon).", "CCSD(T) in a triple-zeta basis, and MP2 in a quadruple-zeta one, in the DFT code, 2 runs (28 to 31 atoms): 63 to 80 s each on one H100."]}